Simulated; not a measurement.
{"formula": "TiSb", "space_group": "P6_3/mmc", "property": "optical response and colour of a metal", "method": {"name": "r²SCAN", "program": "dft", "known_error": "In our tests on 21 metals, its reflectance near 633 nm missed the measured one by 4 percentage points in the median, but by 19 to 28 in copper, TiN and AuAl₂, and in an earlier test by 38 in VN."}, "notes": ["The spectrum is that of independent particles, without local fields or spin–orbit coupling. The free electrons' damping isn't calculated, but taken as 0.1 eV. The transitions between bands are smeared by 0.1 eV, and their lifetimes, which would smooth peaks and dips, are left out.", "A reflectance is a flat surface's at normal incidence, and the colour is that of its mirror reflection in daylight. They and ε are means over polarisations. The film is free-standing and has that mean ε, and the sunlight is AM1.5G. The sphere is far smaller than the wavelength, and a value for a range is a mean over photon energy.", "These are the figures of the magnetic order that is given, and can change much with that order. The plasma energy and colour can be far off if the moments are false.", "The lowest plasmon is taken as the first energy at which ε₁ rises through zero with an ε₂ under 2, or under 5 if that zero is sharp. The strongest peak of energy loss can lie far higher. Over 8 eV ε₁ often grazes zero, so the plasmon can be many eV wide, and another zero could have counted. Its energy hasn't been tested against measurement."], "caution": "The crystal's structure or ground state is in some doubt; see the notes after the results.", "values": {"unscreened_plasma_energy_of_free_electrons_eV": 2.24, "least_unscreened_plasma_energy_over_polarisations_eV": 1.67, "polarisation_of_plasmon_and_onset": "along c", "lowest_plasmon_eV": 18.12, "interband_onset_eV": null, "reflectance_percent": {"450 nm": 46, "550 nm": 47, "633 nm": 46, "650 nm": 46}, "permittivity_at_633_nm": {"ε1": 9.6, "ε2": 17}, "interband_ε2": {"0.5 eV": 43, "0.75 eV": 26, "1 eV": 20, "1.25 eV": 18, "1.5 eV": 15, "2 eV": 18, "3 eV": 14, "5 eV": 10}, "colour_CIELAB": {"L*": 74, "a*": -2, "b*": 1, "C*": 2}, "sunlight_absorbed_by_an_opaque_piece_percent": 52, "daylight_through_a_10_nm_film_percent": 25, "width_of_hyperbolic_range_eV": 0.0, "absorption_of_a_small_sphere_in_water_um2_per_um3": {"400 to 700 nm": 13, "700 to 1350 nm": 5.6}, "mean_interband_ε2_from_800_to_2500_nm": 22}, "structure": {"cell": {"a": 4.053, "c": 6.194}, "sites": [["Ti", "2a", 0, 0, 0], ["Sb", "2c", "1/3", "2/3", 0.25]], "relaxed_in": "r²SCAN", "starting_structure": "a measured one from the Crystallography Open Database"}, "ground_state": {"method": "r²SCAN", "program": "dft", "energy_above_hull_meV_per_atom": 0, "magnetic_order": "antiferromagnetic", "kind_of_order_is_decided_in_this_method": false}, "notes_on_the_results": {"notes": ["The free electrons' plasma energy is 2.24 eV (1.7 across c and 3.0 along c). The plasmon is given for light polarised along c, where the crystal conducts best. That polarisation's ε₁ first rises through zero at 0.93 eV, but with an ε₂ of 24 that is too damped to count as a plasmon. The lowest zero that is sharp, or has little loss, is the plasmon at 18.12 eV.", "For light polarised along c, the ε₂ of the transitions between bands is already over 1 at 0.3 eV, the lowest energy that is looked at, so no onset is given. A clear window, in which it stays under 1 just above the plasmon, is looked for only where the plasmon lies under 5 eV.", "At 633 nm, depending on the polarisation, it reflects 44% across c and 50% along c, a contrast of 6 points.", "The absorption of a small sphere of it in water has no strong, clear peak between 0.5 and 5 eV, but rises to 50 μm² per μm³ by 5 eV. The sphere's plasmon needs ε₁ near −3.5 and a small ε₂.", "From 4.94 eV to 5.69 eV, ε₁ is negative for one polarisation and positive for another, and that is the widest of several such stretches. But to count as hyperbolic it has to be larger in size than ε₂ in both, and no such range is 0.05 eV wide. Within that stretch it comes nearest at 5.20 eV, where ε is −2.5 + 9.7i across c and 2.1 + 8.8i along c.", "The remaining notes are on the crystal's structure and ground state.", "Only estimates put some other structures of this formula higher, so one may still be lower. They rest partly on a stored DFT result in the DFT code's r²SCAN+rVV10, shifted by a fit to the scale of the DFT code's r²SCAN, and partly on structures that a learned potential relaxed, and DFT didn't.", "The magnetic order is undecided, since the lowest states are too close to rank with confidence. DFT often gives a metal weak moments that the real one lacks, so this one's may not be real."]}, "run_times": {"this_property": ["r²SCAN single point with independent-particle optics (8 atoms, 1,408 k-points, 71 empty bands, spin-polarised): 59 min on 16 vCPUs (AMD EPYC)."]}}